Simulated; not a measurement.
{"formula": "Tl2HgCl3F", "space_group": "Immm", "property": "orbital make-up of the electronic states", "method": {"name": "r²SCAN+rVV10, with Löwdin's projections of the states", "program": "our DFT code", "known_error": "In our tests on 61 crystals, our DFT code and VASP agreed within 0.05 eV on a centre and 1 point on a share nine times in ten, but another choice of orbitals often changes a share by 10 to 60% of itself, and typically moves a centre by 0.1 eV, or by 0.3 for an early metal's d and 0.7 for a metal's p."}, "notes": ["Our DFT code projects the states on free atoms' orbitals, made orthogonal by Löwdin's method, and our own script averages over energy, so counts and shares are approximate.", "A shell's centre is the mean energy of the middle 80% of its filled states, over all its element's atoms, and its marks are the means around their 10% and 90% points. Its count includes its share of the bonds, so a formally empty shell has one too.", "What a shell has below the lowest energy that is counted, as in the 2s bands of N, O and F, is left out, so its count can be short.", "Energies are from the valence-band top, and states are counted down to −12 eV, or −17 for Tl 6s and Hg 5d. A shell may have gaps between its marks, so its centre is a mean and needn't be a level. Weight in a distant band can pull a mark far out, and the centre too.", "The shares of the highest filled and the lowest empty state are means over any states that are degenerate with them. Those within 0.3 eV can differ, since a flatter band nearby can outweigh that state.", "These states are calculated without spin–orbit coupling, which would split Hg 5d and Tl 6p.", "The remaining notes are on the crystal's structure and ground state.", "Without spin–orbit coupling, the gap in r²SCAN+rVV10 of a halide of Tl or Pb is typically about 10% too narrow.", "With spin–orbit coupling a gap in r²SCAN+rVV10 is usually too narrow, so it needn't be nearer the real one than the gap without."], "caution": "Some of these results are doubtful; see the notes after them.", "structure": {"cell": {"a": 4.497, "b": 5.177, "c": 16.115}, "sites": [["Tl", "4i", 0, 0, 0.3568], ["Hg", "2a", 0, 0, 0], ["Cl", "2d", 0.5, 0, 0.5], ["Cl", "4i", 0, 0, 0.1652], ["F", "2b", 0, 0.5, 0.5]], "relaxed_in": "r²SCAN+rVV10", "starting_structure": "a calculated one from the Alexandria database"}, "values": {"filled_shells": {"Tl 6s": {"electrons_per_atom": 2.0, "centre_eV": -3.29, "lower_mark_eV": -4.8, "upper_mark_eV": -0.8}, "Tl 6p": {"electrons_per_atom": 0.5, "centre_eV": -2.47, "lower_mark_eV": -4.5, "upper_mark_eV": -1.3}, "Hg 5d": {"electrons_per_atom": 9.9, "centre_eV": -5.32, "lower_mark_eV": -6.3, "upper_mark_eV": -2.6}, "Cl 3p": {"electrons_per_atom": 5.5, "centre_eV": -2.09, "lower_mark_eV": -4.8, "upper_mark_eV": -0.8}, "F 2p": {"electrons_per_atom": 5.7, "centre_eV": -2.87, "lower_mark_eV": -5.7, "upper_mark_eV": -1.6}}, "shares_within_0.3_eV_of_the_valence_band_top_percent": {"Cl 3p": 55, "Hg 5d": 17, "F 2p": 13, "Tl 6s": 12, "Tl 6p": 1, "the rest": 1}, "shares_within_0.3_eV_of_the_conduction_band_bottom_percent": {"Cl 3p": 23, "Tl 6p": 10, "Tl 6s": 2, "F 2p": 1, "Hg 5d": 1, "the rest": 64}, "shares_of_the_highest_filled_state_percent": {"Cl 3p": 40, "F 2p": 30, "Hg 5d": 29}, "shares_of_the_lowest_empty_state_percent": {"Cl 3p": 25, "Tl 6p": 16, "Hg 5d": 1, "the rest": 58}}, "ground_state": {"method": "r²SCAN+rVV10", "program": "our DFT code", "energy_above_hull_meV_per_atom": 57, "magnetic_order": "none"}, "notes_on_the_results": {"notes": ["The rest of the states lies in shells that aren't named, such as most elements' outer s, or in no orbital, as between the atoms. At the conduction-band bottom it is so large that the named shells are a poor description. Most metals' empty p shells aren't projected on, so their neighbours' counts and shares take in part of that weight."]}, "run_times": {"this_property": ["Our DFT code, r²SCAN+rVV10 single point with density of states (7 atoms, 6×6×6 k-mesh, 13×13×13 k-mesh for the density of states): 31 s on 16 vCPUs (Intel Xeon)."]}}